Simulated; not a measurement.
{"formula": "Ta2WCu", "space_group": "P4/mmm", "property": "electric field gradients and quadrupole couplings", "method": {"name": "r²SCAN", "program": "dft", "known_error": "In our tests on 74 crystals, 83 quadrupole couplings of various elements lay typically 10% from the measured ones, and within 25% four times in five, though small ones can be far off."}, "notes": ["The gradients are for atoms at rest. Vzz is the tensor's principal value of largest size. A coupling is the size of eQVzz/h, for the isotope's tabulated quadrupole moment Q (Stone, IAEA, INDC(NDS)-0833, 2021).", "Spin–orbit coupling is left out, which can move the gradients at and beside Ta and W. In our tests it moved some heavy elements' by next to nothing, and Bi's in Bi₂Se₃ by over half.", "We haven't compared a gradient at W with measurement, so the known error doesn't cover it."], "caution": "Some of these results are doubtful; see the notes after them.", "values": {"sites": {"Ta": {"Vzz_1e21_V_per_m2": 7.52, "asymmetry": 0.0, "isotope": "181Ta", "quadrupole_coupling_size_MHz": 576, "highest_NQR_line_MHz": 124}, "W": {"Vzz_1e21_V_per_m2": 8.5, "asymmetry": 0.0}, "Cu": {"Vzz_1e21_V_per_m2": -0.63, "asymmetry": 0.0, "Vzz_axis": "along c (towards a neighbouring W)", "isotope": "63Cu", "quadrupole_coupling_size_MHz": 3.36, "highest_NQR_line_MHz": 1.68}}}, "structure": {"cell": {"a": 3.254, "c": 6.019}, "sites": [["Ta", "2g", 0, 0, 0.2529], ["W", "1c", 0.5, 0.5, 0], ["Cu", "1d", 0.5, 0.5, 0.5]], "relaxed_in": "r²SCAN", "starting_structure": "a calculated one from the Alexandria database"}, "ground_state": {"method": "r²SCAN", "program": "dft", "energy_above_hull_meV_per_atom": 94, "magnetic_order": "none"}, "notes_on_the_results": {"notes": ["By Löwdin's projections, Cu's d orbitals hold 9.59 electrons, and dxy + dx²−y² − (dxz + dyz)/2 − dz² is +0.01, with z along the axis of Vzz. These counts move charge from anions to cations, so they compare only between sites with like neighbours, and to about 0.03 electron. A positive imbalance makes Vzz more positive, but uneven p orbitals, which aren't counted, often outweigh it.", "At Ta and W, a coarser mesh of k-points may change the gradient by up to a quarter, or by 0.04 × 10²¹ V/m² where it is small."]}, "run_times": {"this_property": ["r²SCAN single point with electric field gradients (4 atoms, 14,976 k-points): 20 s on 16 vCPUs (Intel Xeon).", "r²SCAN single point with electric field gradients (4 atoms, 6,084 k-points): 25 s on 4 vCPUs (AMD EPYC).", "r²SCAN single point (4 atoms, 3,200 k-points): 20 s on 4 vCPUs (AMD EPYC).", "Together these used 8.3 vCPU-minutes."]}}